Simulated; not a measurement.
{"formula": "KTcF6", "space_group": "P312", "property": "band gap", "method": {"name": "HSE06, without phonons or spin–orbit coupling", "program": "dft", "known_error": "In our one test on a magnet of a 4d or 5d metal HSE06's gap was about 2 eV wider than the measured one, and in 44 magnetic insulators of 3d metals it missed by 0.7 eV on average."}, "notes": ["The least direct gap is taken within one spin.", "The remaining notes are on the crystal's structure and ground state.", "r²SCAN can choose the wrong magnetic order, or give one to a crystal that really has none."], "caution": "The crystal's structure or ground state is in some doubt; see the notes after the results.", "values": {"band_gap_eV": 2.03, "gap_type": "indirect", "valence_top_at": "M", "conduction_bottom_at": "Γ", "least_direct_gap_eV": 2.09, "least_direct_gap_at": "M"}, "structure": {"cell": {"a": 5.534, "c": 5.611}, "sites": [["K", "1a", 0, 0, 0], ["Tc", "1d", "1/3", "2/3", 0.5], ["F", "6l", 0.0603, 0.394, 0.3014]], "relaxed_in": "r²SCAN", "starting_structure": "a calculated one from the Alexandria database"}, "ground_state": {"method": "r²SCAN", "program": "dft", "energy_above_hull_meV_per_atom": 22, "band_gap_eV": 0.35, "magnetic_order": "ferromagnetic", "kind_of_order_is_decided_in_this_method": false}, "notes_on_the_results": {"notes": ["Both edges belong to the majority spin.", "The remaining notes are on the crystal's structure and ground state.", "The crystal lies 22 meV per atom above another structure of this formula, one from our own calculations in space group R-3.", "The magnetic order is undecided, since the lowest states are too close to rank with confidence.", "The gap depends on the order: in r²SCAN and on the same k-points, another state, with opposed spins and no net moment, has a gap that is 0.07 eV wider."]}, "run_times": {"this_property": ["HSE06 single point (8 atoms, 4×4×4 k-mesh, spin-polarised): 31 s on 16 vCPUs (Intel Xeon)."]}}